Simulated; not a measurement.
{"formula": "SrGeO3", "space_group": "P-1", "property": "surface energy and band edges", "of": {"face": "(0 1 1)", "termination": "Sr (out of SrO2), with O at 0.40 Å, 2 O (out of GeO3) at 1.11 Å, O at 1.24 Å, SrGe at 1.48 Å, GeO (out of GeO3) at 2.05 Å, O at 2.46 Å, Sr at 2.98 Å, 2 O (out of SrO2) at 3.12 Å and Ge2O2 at 3.64 Å beneath it as cut"}, "method": {"name": "r²SCAN on a slab, with HSE06 for the band edges that are marked so", "program": "dft", "known_error": "In our tests on ten faces, ionisation energies were on average 0.4 eV off in HSE06 and 0.8 in r²SCAN, and up to 1.1 and 1.7 too low (MgO), and seven faces' affinities 0.3 and 0.4 eV off on average, and up to 0.9 and 1.2; the surface energy is untested."}, "notes": ["The band edges are the crystal's own, and leave out the face's states in the gap.", "The cut isn't flat, but goes round some atoms.", "The slab is bare and stoichiometric. A learned potential (PET-OMat) chose its cut and starting positions, from which r²SCAN relaxed it, with its middle held. A reconstruction may have been missed.", "The remaining notes are on the crystal's structure and ground state.", "The gap in r²SCAN is typically 20 to 30% too narrow, by our tests."], "values": {"surface_energy_J_per_m2": 0.84, "ionisation_energy_eV": 5.35, "electron_affinity_eV": 1.22, "ionisation_energy_hse06_eV": 6.16, "electron_affinity_hse06_eV": 0.91, "gap_at_face_eV": 3.98, "filled_surface_states_above_valence_top_eV": 0.15, "tensile_surface_stress_averaged_over_directions_N_per_m": -0.5, "outer_atoms_move_out_from_slab_middle_A": {"Sr": -0.32}}, "structure": {"cell": {"a": 8.664, "b": 9.956, "c": 11.178, "alpha": 73.93, "beta": 89.95, "gamma": 77.87}, "sites": [["Sr", "2i", 0.0681, 0.1484, 0.1562], ["Sr", "2i", 0.1011, 0.1488, 0.5155], ["Sr", "2i", 0.2483, 0.4979, 0.0105], ["Sr", "2i", 0.2486, 0.5023, 0.5087], ["Sr", "2i", 0.4153, 0.8501, 0.3371], ["Sr", "2i", 0.4237, 0.8425, 0.9858], ["Ge", "2i", 0.0032, 0.4952, 0.7507], ["Ge", "2i", 0.1056, 0.7909, 0.2165], ["Ge", "2i", 0.2406, 0.2034, 0.861], ["Ge", "2i", 0.2546, 0.7949, 0.7108], ["Ge", "2i", 0.4, 0.2037, 0.359], ["Ge", "2i", 0.4972, 0.5068, 0.7487], ["O", "2i", 0.0037, 0.5866, 0.86], ["O", "2i", 0.0426, 0.4141, 0.4035], ["O", "2i", 0.0774, 0.8963, 0.635], ["O", "2i", 0.0903, 0.1094, 0.8434], ["O", "2i", 0.1234, 0.6265, 0.178], ["O", "2i", 0.1308, 0.7631, 0.3757], ["O", "2i", 0.1849, 0.3684, 0.7403], ["O", "2i", 0.2308, 0.8965, 0.1409], ["O", "2i", 0.2436, 0.76, 0.8708], ["O", "2i", 0.2507, 0.2393, 0.0035], ["O", "2i", 0.2732, 0.1024, 0.3294], ["O", "2i", 0.3148, 0.6288, 0.6745], ["O", "2i", 0.3675, 0.2398, 0.5009], ["O", "2i", 0.3836, 0.3672, 0.2382], ["O", "2i", 0.4015, 0.8937, 0.6467], ["O", "2i", 0.42, 0.0971, 0.8444], ["O", "2i", 0.4539, 0.5865, 0.3588], ["O", "2i", 0.4949, 0.4154, 0.903]], "relaxed_in": "r²SCAN", "starting_structure": "a measured one from the Crystallography Open Database", "slab": {"atoms": 180, "thickness_A": 24.9, "surface_cell": {"a": 8.66, "b": 12.75, "gamma": 80.6}}}, "ground_state": {"method": "r²SCAN", "program": "dft", "energy_above_hull_meV_per_atom": 0, "magnetic_order": "none"}, "notes_on_the_results": {"notes": ["The cut breaks 18.4 Sr–O (2.45 to 3.15 Å) bonds per nm², besides 1.8 Sr–O (3.32 Å) contacts, for the two new faces together."]}, "run_times": {"this_property": ["The learned potential PET-OMat, first guess at the structure, which DFT may not use (60 atoms): 22 s on 4 vCPUs (AMD EPYC).", "The learned potential PET-OMat, screening and relaxations of candidate slabs, 4 runs: from 4.0 min (at most 128 atoms, 1 face) to 23 min (at most 128 atoms, 13 faces) on 16 vCPUs (AMD EPYC), summing to 40 min.", "r²SCAN relaxation in a fixed cell, 6 runs (4 k-points, cell with vacuum): from 24 s (60 atoms, 5 steps) to 2.7 min (180 atoms, 6 steps) on 16 vCPUs (AMD EPYC), summing to 9.6 min.", "r²SCAN single point, 12 runs: from 18 s (60 atoms, 4 k-points, cell with vacuum) to 2.7 min (180 atoms, 6 k-points, cell with vacuum) on 16 vCPUs (AMD EPYC), summing to 10 min.", "r²SCAN single point with band energies, 5 runs: from 10 s (60 atoms, 8 k-points, bands at 1 k-point) to 5.3 min (180 atoms, 6 k-points, bands at 17 k-points, cell with vacuum) on 16 vCPUs (AMD EPYC), summing to 13 min.", "HSE06 single point with band energies (60 atoms, 8 k-points, bands at 1 k-point): 58 s on 32 vCPUs (AMD EPYC).", "HSE06 single point, 3 runs (cell with vacuum): from 84 s (60 atoms, 4 k-points) to 4.0 min (120 atoms, 4 k-points) on 16 vCPUs (AMD EPYC), summing to 7.9 min.", "Together these used 22 vCPU-hours.", "These runs were for 3 cuts of its faces together."]}}